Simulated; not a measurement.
{"formula": "InGaAs2", "space_group": "P-4m2", "property": "point defect", "of": {"defect": "In on Ga's site"}, "method": {"name": "r²SCAN+rVV10 supercell at one k-point, searched from several starting structures in PBEsol, corrected for its size, and set against HSE06's band edges", "program": "VASP 6.6.1, with our DFT code for the band edges and the permittivity, and pydefect 0.10.1 for the correction", "known_error": "This sort of defect wasn't checked systematically, but donors' levels deeper than 0.1 eV were 0.4 eV from measured ones on average, and anion vacancies' 0.6 eV; formation energies were 0.5 eV off for Schottky and Frenkel pairs, nearly all in halides, and a like calculation of neutral oxygen vacancies was 0.8 eV off."}, "notes": ["Charges from +2 to −2 were calculated, in a supercell of 48 atoms whose images lie 11.0 Å apart. There, at one mean-value k-point, away from Γ, VASP relaxed twelve defect structures with PBEsol, and then, with r²SCAN+rVV10, the best at each charge that the defect held. A relaxation stops, often at its first step in the second functional, once it is predicted to gain under 4 meV more in the first or 8 meV in the second, and that gain is counted. One that runs out of steps may have up to 50 meV left. The size correction (after Kumagai and Oba) uses a static permittivity of 14.7 to 15.3 by axis. Across a direct gap of only 0.37 eV that permittivity may be too large, and so the correction too small.", "An electron that might trap itself beside it wasn't sought. Only the nearest neighbours are listed, so longer bonds may be left out."], "caution": "The crystal's structure or ground state is in some doubt; see the notes after the results.", "values": {"host_band_gap_eV": 0.7, "stable_charges": [0], "transition_levels": [], "formation_energy_with_fermi_level_at_valence_band_top_eV": {"0": -0.05}, "formation_energy_with_fermi_level_in_mid_gap_eV": -0.05, "growth_for_these_energies": {"favours_the_defect": "most", "chemical_potentials_from_elements_at_0_K_eV": {"In": 0.0, "Ga": -0.16}, "in_equilibrium_with": ["the phases into which the crystal would decompose, in its place", "solid InAs from the Materials Project"]}}, "structure": {"cell": {"a": 4.136, "c": 5.898}, "sites": [["In", "1a", 0, 0, 0], ["Ga", "1c", 0.5, 0.5, 0.5], ["As", "2g", 0, 0.5, 0.2702]], "relaxed_in": "r²SCAN+rVV10", "starting_structure": "a calculated one from the Materials Project"}, "ground_state": {"method": "r²SCAN+rVV10", "program": "our DFT code", "energy_above_hull_meV_per_atom": 23, "magnetic_order": "none"}, "notes_on_the_results": {"notes": ["Aligned by the mean electrostatic potential, HSE06's valence-band top lies 0.15 eV below r²SCAN+rVV10's, and its conduction-band bottom 0.21 eV above r²SCAN+rVV10's, whose gap is 0.34 eV with the supercell's settings. Unless it is said below, a deep level stays put while those edges move, so its depth changes by that edge's shift.", "The defect is neutral at every Fermi level, with no level in the gap.", "At a charge of 0, it has 4 As at 2.62 Å, where Ga had 4 As at 2.47 Å.", "These energies put the crystal 23 meV per atom above its competing phases of other formulas, which is within the functional's error, so it is taken as level with them, which narrows the chemical potentials' range or fixes them.", "When neutral it costs about nothing, so it mixes freely with the host.", "The remaining notes are on the crystal's structure and ground state.", "Another structure of this formula, one from Alexandria in space group I-42d, lies 15 meV per atom below the crystal.", "In r²SCAN+rVV10, a gap as narrow as this crystal's is often half the real one, or less."]}, "run_times": {"this_property": ["Our DFT code, r²SCAN single point, 2 runs (4 atoms): 5 s (96 k-points) and 10 s (392 k-points) on 4 vCPUs (AMD EPYC).", "Our DFT code, r²SCAN single point with band energies, 4 runs (4 atoms): from 6 s (216 k-points, bands at 3 k-points) to 14 s (216 k-points, bands at 138 k-points) on 4 vCPUs (AMD EPYC), summing to 34 s.", "Our DFT code, HSE06 single point with band energies (4 atoms, 245 k-points, bands at 1 k-point): 33 s on 16 vCPUs (AMD EPYC).", "Our DFT code, r²SCAN DFPT Γ-point phonons, permittivity and Born charges with their ground state (4 atoms, 392 k-points, further k-points of its own for the field's response): 38 s on 16 vCPUs (AMD EPYC).", "pydefect, finite-size charge corrections, 11 runs: 2 to 3 s each on 4 vCPUs (AMD EPYC), summing to 26 s.", "Its runs, timed or not, include those on the perfect crystal, and any on an element, but not those behind its hull of competing phases."]}}